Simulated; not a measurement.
{"formula": "CoP", "space_group": "Cmc2_1", "property": "Bader charges", "method": {"name": "r²SCAN, with Bader's analysis of the density", "program": "our DFT code", "known_error": "In our tests on over 100 crystals, our DFT code's and VASP's mean charges of an element differed by 0.01 e in the median, and by about 0.3 e at most, in perchlorates, where our DFT code's match a calculation with all the electrons."}, "notes": ["A Bader charge is not an oxidation state: in a salt it's usually smaller, and in an alloy it also counts how the atoms share the space.", "Our own script averages the atoms' charges, and gives any maximum of the density on a bond between two like atoms of a non-metal or metalloid to those atoms.", "Electrons between the atoms, as in an electride, count as an atom's unless the density has a maximum there.", "The remaining notes are on the crystal's structure and ground state.", "r²SCAN puts the magnetic metals Cr, Fe and Co too low in energy beside many of their compounds, so one that has been made can seem unstable, most of all where that element is among its competing phases."], "structure": {"cell": {"a": 9.756, "b": 5.799, "c": 4.944}, "sites": [["Co", "4a", 0, 0.0408, 0], ["Co", "8b", 0.1395, 0.4438, 0.0316], ["P", "4a", 0, 0.3067, 0.3269], ["P", "8b", 0.1651, 0.1866, 0.7002]], "relaxed_in": "r²SCAN", "starting_structure": "a guess, made by putting other elements into another crystal's structure, and relaxing or resizing it with learned potentials"}, "values": {"mean_charges_e": {"Co": 0.23, "P": -0.23}, "mean_basin_volumes_Å3": {"Co": 9.7, "P": 13.6}}, "ground_state": {"method": "r²SCAN", "program": "our DFT code", "energy_above_hull_meV_per_atom": 42, "magnetic_order": "none"}, "notes_on_the_results": {"notes": ["The remaining notes are on the crystal's structure and ground state.", "The crystal lies 42 meV per atom above another structure of this formula, a measured one (COD 9008928) in space group Pnma."]}, "run_times": {"this_property": ["Our DFT code, r²SCAN single point with Bader charges (12 atoms, 600 k-points): 2.1 min on 4 vCPUs (Intel Xeon)."]}}